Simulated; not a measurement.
{"material": "amorphous SiO₂/largely crystalline HfO₂ with an oxide layer of 75% Li and 25% Sc", "family": "dipole layers between amorphous silica and largely crystalline hafnia", "design": {"dopant": "Li", "codopant": "Sc", "share": 25}, "added_cations_1e14_per_cm2": {"Li": 5.44, "Sc": 1.81}, "method": "Learned potentials made this structure. NEP89 quenched the two films, and PET-MAD relaxed them, and then, with every mass set to 25 u, melted the middle of the stack at 5000 K, held it at 3200 K for 4.5 ps, cooled it to 1400 K in 9 ps and then to 100 K, and relaxed it. r²SCAN at 500 eV (PAW, Γ point, dipole correction) then relaxed it for up to 12 steps, towards 0.12 eV/Å. Atoms tagged 0 stayed where the potentials put them, and those tagged 2 moved as one body. The undoped stacks' and crystalline oxides' values were calculated beforehand in the DFT code, with the same PAW files. A threshold shift is the vacuum step of a blank, which is the same stack with a layer of HfO₂, less this stack's.", "check_against_measurements": "This method missed its check: for six elements, differences between mean shifts were 0.32 V off, where 0.25 was allowed and predicting no change gives 0.44. That supports a large change's direction, and not its size. The other quantities are unchecked. No measured shift was compared for Li. Measured with Sc alone, in other stacks: −0.05 V for a whole film of its oxide, with fixed charge taken out (Adachi et al., ECS Transactions 11(4), 157, 2007).", "limits": "There is no silicon channel, gate metal or fixed charge, and the layer was put at the interface by hand. The potentials have no explicit long-range electrostatics. PET-MAD's energies favour large dipoles more than r²SCAN's do, so it probably exaggerates differences between layers. The slab's free faces can set its gap. The melt's height is fixed by an assumed volume for each oxide, which the added thickness mostly repeats.", "note": "This is one small glass. Its step scatters from glass to glass by 0.6 to 1.2 V, depending on the layer, so only the mean of many is a prediction. A state's shares are as the DFT code divides it among the atoms, and another division would give other shares.", "zero_of_the_shifts": "The blank only adds HfO₂ to HfO₂, which should shift nothing, yet its vacuum step lies 0.26 ± 0.05 V from that of the stack with no layer, for an unknown cause. So the zero of these shifts is unsure by about that much, and those from the blank were mostly more negative than the measured ones.", "threshold_shift_of_all_cells_V": {"mean": -0.676, "standard_error": 0.066, "cells": 127, "mean_from_the_stack_with_no_layer": -0.414}, "r2SCAN": {"vacuum_step_hafnia_less_silica_eV": -0.318, "slab_gap_eV": 4.232, "highest_filled_state_shares": {"O": 0.93, "Si": 0.0, "Hf": 0.04, "Sc": 0.02, "Li": 0.01}, "lowest_empty_state_shares": {"O": 0.4, "Si": 0.0, "Hf": 0.6, "Sc": 0.0, "Li": 0.0}, "threshold_shift_V": -1.206, "largest_force_left_eV_per_angstrom": 0.107, "dopants": {"Li": {"effective_coordination_number": 2.89, "oxygen_bond_angstrom": 1.935, "share_of_its_oxygens_on_Si": 0.69, "share_of_its_oxygens_on_Hf": 0.38}, "Sc": {"effective_coordination_number": 4.04, "oxygen_bond_angstrom": 2.012, "share_of_its_oxygens_on_Si": 0.44, "share_of_its_oxygens_on_Hf": 0.56}}, "Si_O_Si_bridges": 44, "oxygens_on_one_Si": 8, "O_O_bonds": 0}, "structure_from_the_learned_potentials": {"cell_angstrom": [10.5, 10.5, 28.0], "elements": "O Si Si O O O Si O O O O Si O Si Si O Si Si O O O Si Si O O O O O O O O O Si O O O Si Si O O O Si O O O O Si O Si O Si O O O O Si O O Si Si O O Si Si O O Si O Si O O O Hf O O Hf O O Hf O O O Hf Hf Hf O O Hf O O Hf O O Hf O O O Hf O O O O O O Hf Hf O O O O O O O O O O O Hf Hf O O O O O O Hf Hf O O Hf O O Hf Hf Hf O O O O Hf O Hf Hf Hf O O Sc Li Li O Li Sc O Li Li O O Li", "tags": "11011110011110101111101110110111100101000000001100000110011111001001000012212211222112212211122211111112211121121222122111212212221122222111122111111111111111", "positions_angstrom": [[9.871, 1.354, 10.645], [1.629, 7.816, 9.47], [0.545, 3.571, 9.026], [1.03, 2.44, 12.582], [10.498, 4.611, 10.181], [2.327, 3.292, 17.52], [4.993, 1.846, 11.981], [4.433, 6.752, 5.44], [5.133, 9.379, 5.935], [8.928, 8.023, 13.031], [4.882, 5.574, 9.684], [9.99, 6.07, 10.685], [8.952, 0.067, 13.348], [8.955, 9.348, 7.076], [5.025, 9.472, 12.17], [5.259, 4.156, 5.495], [9.66, 6.73, 13.757], [9.622, 9.397, 12.491], [0.295, 7.188, 14.797], [5.062, 1.581, 10.36], [8.456, 3.573, 12.444], [8.358, 6.497, 8.33], [2.106, 9.544, 11.821], [6.028, 2.961, 12.412], [1.466, 2.574, 9.846], [4.256, 7.725, 7.877], [8.554, 6.402, 9.973], [10.227, 6.018, 12.29], [6.817, 6.023, 8.253], [5.525, 0.452, 12.678], [0.747, 9.226, 12.63], [5.836, 8.238, 12.751], [5.818, 0.328, 9.672], [9.848, 2.943, 8.052], [9.446, 10.3, 8.29], [3.464, 9.459, 12.66], [4.066, 5.213, 5.874], [0.941, 1.72, 11.125], [5.896, 3.523, 7.906], [5.955, 1.586, 5.98], [10.474, 4.151, 5.763], [6.244, 3.152, 6.36], [1.408, 8.662, 8.113], [2.59, 8.597, 5.872], [10.284, 9.016, 6.15], [8.441, 7.936, 7.65], [7.014, 4.153, 11.931], [9.217, 9.447, 10.888], [6.064, 0.06, 6.594], [7.864, 3.404, 6.173], [1.165, 8.214, 6.58], [2.559, 4.74, 5.426], [1.379, 4.453, 7.929], [7.442, 0.569, 9.831], [1.885, 0.45, 11.093], [1.242, 4.994, 6.377], [0.971, 6.608, 6.409], [2.439, 6.441, 9.324], [2.515, 2.917, 13.508], [9.017, 0.165, 9.836], [5.336, 9.508, 10.525], [6.951, 4.172, 10.257], [9.262, 3.897, 6.838], [3.867, 6.323, 8.666], [2.442, 8.595, 10.575], [5.434, 0.229, 8.094], [4.122, 8.143, 6.279], [0.24, 7.34, 10.063], [6.134, 4.733, 8.967], [9.126, 5.378, 7.48], [7.634, 10.082, 6.437], [3.843, 5.244, 7.472], [3.66, 1.933, 16.807], [5.515, 7.667, 20.758], [5.514, 10.39, 20.564], [0.409, 2.242, 17.12], [9.015, 7.666, 20.756], [7.267, 5.181, 22.519], [0.253, 7.635, 16.896], [7.342, 2.836, 15.36], [9.017, 10.39, 20.564], [0.264, 2.74, 22.569], [9.015, 3.888, 22.146], [9.008, 5.158, 18.506], [6.974, 2.177, 17.14], [3.764, 5.181, 22.519], [9.013, 2.416, 20.756], [3.665, 7.467, 16.981], [3.764, 7.989, 22.571], [7.264, 2.739, 22.574], [9.042, 10.221, 18.406], [0.268, 1.044, 18.93], [9.044, 6.399, 16.978], [9.016, 9.137, 22.148], [0.265, 7.989, 22.57], [0.266, 10.432, 22.521], [7.058, 7.931, 15.08], [1.848, 4.994, 18.414], [8.657, 5.674, 14.375], [6.02, 5.991, 16.629], [7.25, 6.341, 18.934], [5.406, 8.508, 17.073], [7.34, 9.076, 18.538], [0.264, 5.182, 22.519], [2.015, 3.887, 22.145], [7.347, 7.686, 16.997], [3.81, 5.959, 18.625], [1.883, 0.821, 16.859], [7.265, 10.43, 22.521], [3.736, 0.986, 18.8], [0.294, 6.344, 18.909], [9.016, 5.141, 20.561], [5.12, 3.288, 17.432], [2.016, 10.39, 20.564], [5.515, 5.141, 20.563], [5.515, 2.416, 20.758], [7.204, 1.049, 18.92], [5.515, 3.888, 22.146], [7.264, 6.552, 21.045], [1.853, 6.137, 16.816], [7.508, 3.839, 18.221], [0.231, 8.992, 18.546], [2.015, 2.415, 20.756], [0.02, 3.851, 18.307], [3.765, 2.74, 22.572], [3.764, 1.301, 21.047], [5.716, 5.01, 18.293], [7.265, 7.989, 22.573], [2.014, 5.141, 20.562], [2.015, 9.137, 22.146], [2.237, 4.47, 13.566], [9.119, 8.992, 16.617], [0.264, 6.551, 21.045], [5.516, 9.137, 22.148], [0.263, 1.301, 21.046], [2.014, 7.667, 20.754], [3.765, 10.431, 22.522], [10.399, 3.016, 15.408], [3.523, 2.331, 12.351], [2.002, 10.035, 18.448], [2.063, 8.676, 16.776], [7.264, 1.301, 21.047], [3.764, 6.552, 21.045], [5.428, 10.015, 18.457], [6.504, 5.541, 12.572], [3.988, 6.928, 15.09], [8.807, 3.719, 14.493], [6.575, 7.029, 11.473], [8.523, 1.658, 12.327], [8.992, 1.199, 16.968], [0.77, 4.412, 12.466], [5.82, 6.638, 14.362], [5.455, 0.785, 16.8], [9.131, 0.029, 15.347], [2.274, 5.957, 14.742], [3.046, 2.257, 14.887], [3.671, 8.898, 18.751], [7.34, 9.075, 13.736]]}, "structure_after_r2SCAN": {"cell_angstrom": [10.5, 10.5, 28.0], "elements": "O Si Si O O O Si O O O O Si O Si Si O Si Si O O O Si Si O O O O O O O O O Si O O O Si Si O O O Si O O O O Si O Si O Si O O O O Si O O Si Si O O Si Si O O Si O Si O O O Hf O O Hf O O Hf O O O Hf Hf Hf O O Hf O O Hf O O Hf O O O Hf O O O O O O Hf Hf O O O O O O O O O O O Hf Hf O O O O O O Hf Hf O O Hf O O Hf Hf Hf O O O O Hf O Hf Hf Hf O O Sc Li Li O Li Sc O Li Li O O Li", "tags": "11011110011110101111101110110111100101000000001100000110011111001001000012212211222112212211122211111112211121121222122111212212221122222111122111111111111111", "positions_angstrom": [[9.804, 1.366, 10.592], [1.593, 7.781, 9.454], [0.545, 3.571, 9.026], [0.958, 2.395, 12.486], [10.481, 4.572, 10.191], [2.196, 3.238, 17.307], [4.93, 1.895, 11.905], [4.433, 6.752, 5.44], [5.133, 9.379, 5.935], [8.792, 7.998, 12.89], [4.887, 5.58, 9.68], [9.941, 6.041, 10.638], [8.793, 0.044, 13.221], [8.955, 9.348, 7.076], [4.888, 9.511, 12.116], [5.259, 4.156, 5.495], [9.515, 6.719, 13.642], [9.522, 9.373, 12.42], [0.16, 7.175, 14.652], [5.072, 1.66, 10.29], [8.408, 3.577, 12.352], [8.358, 6.497, 8.33], [1.993, 9.518, 11.839], [5.956, 2.994, 12.385], [1.458, 2.526, 9.786], [4.256, 7.725, 7.877], [8.49, 6.369, 9.977], [10.17, 6.023, 12.228], [6.817, 6.023, 8.253], [5.416, 0.488, 12.607], [0.635, 9.239, 12.657], [5.705, 8.251, 12.616], [5.769, 0.352, 9.663], [9.848, 2.943, 8.052], [9.446, 10.3, 8.29], [3.351, 9.518, 12.673], [4.066, 5.213, 5.874], [0.885, 1.673, 11.041], [5.896, 3.523, 7.906], [5.955, 1.586, 5.98], [10.474, 4.151, 5.763], [6.244, 3.152, 6.36], [1.408, 8.662, 8.113], [2.59, 8.597, 5.872], [10.284, 9.016, 6.15], [8.441, 7.936, 7.65], [6.96, 4.155, 11.871], [9.235, 9.41, 10.801], [6.064, 0.06, 6.594], [7.864, 3.404, 6.173], [1.165, 8.214, 6.58], [2.559, 4.74, 5.426], [1.379, 4.453, 7.929], [7.398, 0.508, 9.844], [1.767, 0.361, 10.994], [1.242, 4.994, 6.377], [0.971, 6.608, 6.409], [2.434, 6.429, 9.299], [2.42, 2.942, 13.329], [8.979, 0.157, 9.811], [5.161, 9.567, 10.47], [6.95, 4.122, 10.211], [9.262, 3.897, 6.838], [3.867, 6.323, 8.666], [2.322, 8.478, 10.668], [5.434, 0.229, 8.094], [4.122, 8.143, 6.279], [0.164, 7.262, 9.899], [6.134, 4.733, 8.967], [9.126, 5.378, 7.48], [7.634, 10.082, 6.437], [3.843, 5.244, 7.472], [3.534, 1.889, 16.589], [5.357, 7.622, 20.489], [5.356, 10.346, 20.296], [0.286, 2.202, 16.877], [8.857, 7.622, 20.488], [7.109, 5.136, 22.25], [0.102, 7.587, 16.742], [7.216, 2.72, 15.09], [8.859, 10.345, 20.296], [0.106, 2.695, 22.3], [8.857, 3.843, 21.877], [8.855, 5.103, 18.257], [6.824, 2.12, 16.886], [3.606, 5.137, 22.25], [8.855, 2.372, 20.488], [3.483, 7.442, 16.755], [3.606, 7.945, 22.302], [7.106, 2.694, 22.306], [8.89, 10.193, 18.159], [0.126, 1.011, 18.665], [8.895, 6.349, 16.745], [8.858, 9.092, 21.879], [0.107, 7.944, 22.302], [0.108, 10.387, 22.253], [6.921, 7.928, 14.89], [1.703, 4.945, 18.16], [8.495, 5.668, 14.223], [5.895, 5.917, 16.34], [7.089, 6.294, 18.664], [5.26, 8.416, 16.878], [7.191, 9.042, 18.309], [0.106, 5.137, 22.25], [1.858, 3.842, 21.877], [7.213, 7.643, 16.789], [3.669, 5.914, 18.358], [1.747, 0.782, 16.588], [7.107, 10.385, 22.253], [3.58, 0.948, 18.549], [0.143, 6.307, 18.644], [8.859, 5.096, 20.293], [4.987, 3.243, 17.171], [1.858, 10.345, 20.296], [5.358, 5.096, 20.294], [5.358, 2.371, 20.49], [7.057, 1.011, 18.652], [5.358, 3.843, 21.877], [7.106, 6.507, 20.777], [1.712, 6.093, 16.576], [7.368, 3.801, 17.916], [0.076, 8.96, 18.35], [1.858, 2.371, 20.488], [-0.125, 3.825, 18.022], [3.607, 2.695, 22.303], [3.607, 1.256, 20.778], [5.569, 4.968, 18.017], [7.108, 7.944, 22.304], [1.856, 5.096, 20.294], [1.857, 9.092, 21.878], [2.131, 4.492, 13.353], [8.98, 8.954, 16.409], [0.106, 6.506, 20.776], [5.358, 9.093, 21.879], [0.106, 1.256, 20.777], [1.856, 7.623, 20.486], [3.607, 10.386, 22.254], [10.322, 3.002, 15.163], [3.437, 2.378, 12.167], [1.841, 10.008, 18.194], [1.882, 8.645, 16.552], [7.106, 1.257, 20.779], [3.606, 6.507, 20.776], [5.276, 9.958, 18.207], [6.424, 5.552, 12.448], [3.827, 6.934, 14.868], [8.686, 3.721, 14.388], [6.499, 7.046, 11.385], [8.419, 1.662, 12.267], [8.862, 1.176, 16.722], [0.597, 4.352, 12.363], [5.679, 6.615, 14.213], [5.307, 0.719, 16.552], [8.974, 0.003, 15.166], [2.118, 5.978, 14.526], [2.958, 2.27, 14.682], [3.503, 8.864, 18.499], [7.202, 9.074, 13.575]]}, "run_times": ["melt and quench of 2 cells with the learned potential PET-MAD, 64 runs (158 atoms): 2,094 to 6,253 s each on 4 vCPUs (AMD EPYC, Intel Xeon).", "r²SCAN relaxation, 127 runs (158 atoms): 86 to 1,004 s each on 16 vCPUs (AMD EPYC, Intel Xeon).", "HSE06 single point, 4 runs (158 atoms): 359 to 595 s each on 16 vCPUs (AMD EPYC, Intel Xeon)."]}